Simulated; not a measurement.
{"formula": "YSc5", "space_group": "Cm", "property": "relaxed structure and formation energy", "method": {"name": "r²SCAN", "program": "dft", "known_error": "On alloys and other crystals with few anions or none in our tests, it missed measured formation enthalpies by 0.05 eV per atom and volumes by 1.5% on average. Its competing phases and elements may have used any of our builds. Put on one zero, their energies agreed within 0.13 meV per atom in nine of ten, but about one magnetic run in fifty ended in another state."}, "notes": ["A learned potential took the relaxation's first steps, and DFT finished it. No distortion of lower symmetry was looked for, except any that an order of spins or orbitals brings, so the crystal may be unstable against one.", "The hull is built from a list of measured and predicted phases of these elements, in the same method. Most of those were relaxed by a learned potential and then loosely by DFT, which in a few left the potential's cell as it was.", "In our tests the cohesive energies of 22 transition metals missed by 0.4 eV per atom on average, and a compound carries its elements' errors in proportion.", "The states at the Fermi level are averaged over about 0.1 eV.", "A label such as Sc1 counts that element's sites, in the structure's order.", "The formation energy is relative to hcp Y (ferromagnetic in r²SCAN, unlike the real metal; the moments lower that metal by about 40 meV per Y atom) and hcp Sc (ferromagnetic in r²SCAN, unlike the real metal; the moments lower that metal by about 40 meV per Sc atom).", "Our list of phases has no other structure of this formula, so none was compared.", "r²SCAN can give a metal moments that are too large, or that the real one lacks, and can choose the wrong order."], "caution": "Some of these results are doubtful; see the notes after them.", "structure": {"cell": {"a": 12.309, "b": 3.357, "c": 7.935, "beta": 105.12}, "sites": [["Y", "2a", 0, 0, 0], ["Sc", "2a", 0.0523, 0, 0.604], ["Sc", "2a", 0.3282, 0, 0.6571], ["Sc", "2a", 0.3832, 0, 0.2801], ["Sc", "2a", 0.6667, 0, 0.3363], ["Sc", "2a", 0.7236, 0, 0.9374]], "relaxed_in": "r²SCAN", "before_relaxation": {"source": "a calculated one from the Alexandria database", "space_group": "Cm", "cell": {"a": 12.007, "b": 3.376, "c": 7.831, "beta": 102.94}, "sites": [["Y", "2a", 0, 0, 0], ["Sc", "2a", 0.0526, 0, 0.6035], ["Sc", "2a", 0.3284, 0, 0.6569], ["Sc", "2a", 0.3819, 0, 0.2806], ["Sc", "2a", 0.6659, 0, 0.3363], ["Sc", "2a", 0.7226, 0, 0.9344]]}}, "values": {"formation_energy_eV_per_atom": 0.028, "energy_above_hull_meV_per_atom": 28, "cohesive_energy_eV_per_atom": 4.01, "band_gap_eV": 0.0, "states_at_fermi_level_per_eV_per_atom": 0.86, "unenhanced_sommerfeld_coefficient_mJ_per_K2_per_mol_of_atoms": 2.03, "density_g_per_cm3": 3.29, "volume_Å3_per_atom": 26.38, "magnetic_order": "ferromagnetic", "kind_of_order_is_decided_in_this_method": false, "net_moment_μB_per_formula_unit": 4.08, "dimensions_of_bonding": 3, "is_polar": true, "nearest_neighbours_Å": {"Sc–Sc": 3.23, "Y–Sc": 3.31}, "neighbours": {"Y": "10 Sc at 3.31 to 3.42 Å and 2 Y at 3.36 Å [anticuboctahedron]", "Sc1": "11 Sc at 3.30 to 3.37 Å and 1 Y at 3.37 Å [anticuboctahedron]", "Sc2": "10 Sc at 3.23 to 3.36 Å and 2 Y at 3.42 Å [anticuboctahedron]", "Sc3": "10 Sc at 3.23 to 3.40 Å and 2 Y at 3.39 Å [anticuboctahedron]", "Sc4": "10 Sc at 3.26 to 3.42 Å and 2 Y at 3.36 Å [anticuboctahedron]", "Sc5": "9 Sc at 3.30 to 3.42 Å and 3 Y (1 at 3.31 and 2 at 3.37 Å) [anticuboctahedron]"}, "lowest_mixture_of_other_formulas": [{"formula": "Sc", "share_of_atoms": 0.833}, {"formula": "Y", "share_of_atoms": 0.167}], "energy_above_that_mixture_meV_per_atom": 28}, "notes_on_the_results": {"notes": ["The relaxed crystal is itself among the listed phases, one from Alexandria.", "The magnetic order is undecided, since the lowest states are too close to rank with confidence."]}, "run_times": {"relaxation_and_ground_state": ["The learned potential PET-MAD, first guess at the structure, which DFT may not use (6 atoms): 9 s on 4 vCPUs (AMD EPYC).", "r²SCAN single point, 22 runs (6 atoms): from 16 s (288 k-points, light settings) to 2.7 min (288 k-points, spin-polarised, light settings) on 4 vCPUs (AMD EPYC), summing to 21 min.", "r²SCAN single point, 28 runs (spin-polarised): from 18 s (12 atoms, 144 k-points, light settings) to 2.2 min (24 atoms, 72 k-points, light settings) on 16 vCPUs (AMD EPYC), summing to 15 min.", "r²SCAN relaxation, 3 runs (spin-polarised): from 24 s (6 atoms, 270 k-points, 4 steps) to 2.1 min (12 atoms, 140 k-points, 5 steps) on 16 vCPUs (AMD EPYC), summing to 3.5 min.", "r²SCAN single point (6 atoms, 288 k-points, spin-polarised, light settings): 6.7 min on 4 vCPUs (AMD EPYC).", "r²SCAN single point with band energies (6 atoms, 640 k-points, bands at 414 k-points, spin-polarised): 49 s on 16 vCPUs (AMD EPYC).", "Together these used 7.0 vCPU-hours."]}}